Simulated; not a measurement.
{"formula": "KIn5S8", "space_group": "C2/m", "property": "quasiparticle band gap", "method": {"name": "G₀W₀ from r²SCAN, without phonons or spin–orbit coupling, but for the values that name the coupling", "program": "dft", "known_error": "In our tests on 16 semiconductors with heavy atoms, none an oxide, G₀W₀ from r²SCAN missed the measured band gap by 0.2 eV on average without spin–orbit coupling, and by 0.13 with it."}, "notes": ["For the gap with spin–orbit coupling, each band edge is moved as the coupling moves it in r²SCAN.", "The DFT code gives the quasiparticle levels, and our own scripts extrapolate them in plane waves and k-points and interpolate them onto a denser mesh of k-points.", "Coordinates of k are in the reciprocal axes of the conventional cell."], "values": {"band_gap_eV": 2.52, "gap_type": "indirect", "valence_top_at": "near k = (1, 0.21, 0)", "conduction_bottom_at": "Γ", "least_direct_gap_eV": 2.6, "least_direct_gap_at": "Γ", "numerical_error_eV": 0.06, "quasiparticle_weight_at_valence_top": 0.75, "quasiparticle_weight_at_conduction_bottom": 0.8, "gap_between_the_same_states_in_r²SCAN_eV": 1.92, "gap_between_the_same_states_with_bare_exchange_eV": 8.0, "band_gap_with_spin_orbit_eV": 2.52, "least_direct_gap_with_spin_orbit_eV": 2.6}, "structure": {"cell": {"a": 19.099, "b": 3.878, "c": 9.316, "beta": 103.46}, "sites": [["K", "2a", 0, 0, 0], ["In", "2d", 0, 0.5, 0.5], ["In", "4i", 0.145, 0, 0.4091], ["In", "4i", 0.2129, 0, 0.8379], ["S", "4i", 0.0857, 0, 0.6241], ["S", "4i", 0.2618, 0, 0.3454], ["S", "4i", 0.3355, 0, 0.0251], ["S", "4i", 0.4315, 0, 0.7159]], "relaxed_in": "r²SCAN", "starting_structure": "a calculated one from the Materials Project"}, "ground_state": {"method": "r²SCAN", "program": "dft", "energy_above_hull_meV_per_atom": 0, "band_gap_eV": 1.92, "magnetic_order": "none"}, "notes_on_the_results": {"notes": ["On 24 k-points, with the screening and the empty bands cut off at 100 eV, G₀W₀'s gap is an unconverged 2.47 eV. Extrapolating the mesh, from 12 and 24 points, changes that by +0.01 eV. Extrapolating the basis, by runs with harder PAW files and cutoffs of up to 260 eV on a coarser mesh, and by a remainder that is fitted to higher cutoffs in small cells, changes it by +0.03 eV. An edge lies between the mesh's points, where the correction is interpolated. The numerical error is about ±0.06 eV, mostly from the basis.", "Spin–orbit coupling changes r²SCAN's gap by under 0.02 eV."]}, "run_times": {"this_property": ["G₀W₀@r²SCAN quasiparticle energies with their ground state, 3 runs (14 atoms): from 17 s (4 k-points, 823 bands, 100 eV screening cutoff) to 77 s (12 k-points, 823 bands, 100 eV screening cutoff) on 4 vCPUs (Intel Xeon), summing to 2.8 min.", "G₀W₀@r²SCAN quasiparticle energies with their ground state, 2 runs (14 atoms): 52 s (4 k-points, 1,696 bands, 165 eV screening cutoff) and 69 s (24 k-points, 823 bands, 100 eV screening cutoff) on 16 vCPUs (Intel Xeon).", "G₀W₀@r²SCAN quasiparticle energies with their ground state (14 atoms, 4 k-points, 3,275 bands, 260 eV screening cutoff): 62 s on 60 vCPUs (Intel Xeon).", "r²SCAN single point with band energies, 2 runs (14 atoms, 36 k-points): 13 s (bands at 2 k-points) and 15 s (bands at 6 k-points) on 4 vCPUs (Intel Xeon).", "r²SCAN+SOC single point with band energies (14 atoms, 36 k-points, with a search for the band edges over many further k-points): 21 s on 16 vCPUs (Intel Xeon).", "Together these used 1.9 vCPU-hours."]}}